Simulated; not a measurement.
{"formula": "Bi25FeO39", "space_group": "R3", "property": "a calculation that gave no result", "of": {"calculation": "a search for hops in a learned potential", "settings": {"ion": "O", "by": "interstitial"}}, "method": {"name": "a search for hops in a learned potential, for the crystal as relaxed in r²SCAN+U (U = 2.5 eV on Fe)", "program": "UPET 0.3.1, and the DFT code"}, "notes": ["The remaining notes are on the crystal's structure and ground state.", "In our tests on oxides, the gap in r²SCAN with a U missed measured ones by 0.5 eV on average, and was about as often too wide as too narrow.", "With spin–orbit coupling a gap in r²SCAN+U is usually too narrow, so it needn't be nearer the real one than the gap without.", "r²SCAN+U can choose the wrong magnetic order, or give one to a crystal that really has none."], "caution": "The crystal's structure or ground state is in some doubt; see the notes after the results.", "structure": {"cell": {"a": 14.561, "c": 17.54}, "sites": [["Bi", "3a", 0, 0, 0], ["Bi", "9b", 0.0084, 0.8551, 0.1896], ["Bi", "9b", 0.0155, 0.8599, 0.6834], ["Bi", "9b", 0.038, 0.7694, 0.4642], ["Bi", "9b", 0.0394, 0.768, 0.9648], ["Bi", "9b", 0.1174, 0.3996, 0.7286], ["Bi", "9b", 0.1194, 0.3915, 0.2329], ["Bi", "9b", 0.1655, 0.4795, 0.5186], ["Bi", "9b", 0.1743, 0.0192, 0.3621], ["Fe", "3a", 0, 0, 0.5227], ["O", "3a", 0, 0, 0.215], ["O", "3a", 0, 0, 0.4151], ["O", "3a", 0, 0, 0.7155], ["O", "9b", 0.007, 0.3867, 0.1555], ["O", "9b", 0.0384, 0.6926, 0.7293], ["O", "9b", 0.0409, 0.6936, 0.2299], ["O", "9b", 0.0482, 0.2172, 0.7246], ["O", "9b", 0.0494, 0.3319, 0.9863], ["O", "9b", 0.0491, 0.2131, 0.2226], ["O", "9b", 0.0657, 0.1417, 0.06], ["O", "9b", 0.0576, 0.1389, 0.5645], ["O", "9b", 0.174, 0.7078, 0.9776], ["O", "9b", 0.1744, 0.7141, 0.4743], ["O", "9b", 0.2049, 0.4099, 0.1251], ["O", "9b", 0.2095, 0.7895, 0.6258]], "relaxed_in": "r²SCAN+U (U = 2.5 eV on Fe)", "starting_structure": "a calculated one from the Materials Project"}, "ground_state": {"method": "r²SCAN+U", "program": "dft", "energy_above_hull_meV_per_atom": 7, "magnetic_order": "ferromagnetic", "kind_of_order_is_decided_in_this_method": false}, "notes_on_the_results": {"notes": ["No barrier is given for interstitial O, since the search in the learned potential failed to reach the saddle of a hop that may decide the barrier. So DFT had no sound path to calculate. The search ran in the learned potential PET-OMat, in a supercell of 65 atoms that repeats every 10.2 Å, with the crystal's lattice held. The interstitial and its saddles were then relaxed again in a cell of 260 atoms (17.5 Å), whose energies are given. The potential has no notion of charge. The interstitial can rest in several forms. Form A is a pair of O atoms 4.38 Å apart that share one O1 site. Form B, which is 0.03 eV lower, is at (0.00, 0.00, 0.90), with 1 Bi at 2.06 Å, 3 more Bi at 2.47 to 2.64 Å and 8 O at 2.90 to 3.32 Å. Form C, which is 0.56 eV higher, is at (0.00, 0.00, 0.81), with 1 O at 1.47 Å. Form D, which is 0.17 eV lower, is at (0.55, 0.29, 0.22), with 1 Bi at 2.05 Å, 3 more Bi at 2.48 to 2.73 Å and 5 O at 2.79 to 3.15 Å. Form F, which is 0.97 eV higher, is at (0.33, 0.60, 0.53), with 1 O at 1.53 Å. Form H, which is 0.98 eV higher, is at (0.16, 0.32, 0.60), with 1 O at 1.49 Å. Form J, which is 1.11 eV higher, is at (0.05, 0.05, 0.26), with 1 O at 1.45 Å. Form X, which is 1.03 eV higher, is a pair of O atoms 1.44 Å apart that share one O11 site. Form C′, which is 1.20 eV higher, is a pair of O atoms 1.45 Å apart that share one O10 site. Form E is 0.95 eV higher, G is 1.00 eV higher, I is 1.02 eV higher, K is 1.12 eV higher, L is 1.05 eV higher, M is 1.06 eV higher, N is 1.02 eV higher, O is 1.09 eV higher, P is 1.03 eV higher, Q is 1.10 eV higher, R is 1.03 eV higher, S is 1.03 eV higher, T is 1.04 eV higher, U is 1.05 eV higher, V is 1.15 eV higher, W is 1.07 eV higher, Y is 1.12 eV higher, Z is 1.19 eV higher, A′ is 1.21 eV higher, B′ is 1.23 eV higher, D′ is 1.26 eV higher, E′ is 1.27 eV higher and F′ is 1.30 eV higher. Energies are counted from the interstitial's lowest form. The interstitial's lowest hops are one from form D to form A, in which 2 atoms move, but not in step, by 1.59 and 0.82 Å, with its saddle at 0.17 eV; one from form D to form B, of 1.38 Å, at 1.03 eV in the smaller cell; one from form D to form F, of 1.88 Å, at 1.13 eV in the smaller cell; one from form N to form P, in which 2 atoms move together, by 0.96 and 0.85 Å, at 1.22 eV; one from form R to form T, of 1.13 Å, at 1.23 eV. A saddle that is given only for the smaller cell couldn't be followed into the larger. Of 160 candidate hops, 62 were followed to a saddle. The search dropped 7 of the 160 beforehand, for lying over about 5 eV halfway or for sliding to another resting place. As the potential relaxes them, without DFT, the hops that it followed to a saddle cross the crystal in the ab plane at 1.70 eV, which is at best an upper limit. That figure doesn't count as a value. Halfway along, and roughly relaxed by the potential in the smaller cell, 6 hops whose saddles weren't reached lie at 1.32 eV, 1.51 eV, 1.53 eV, 1.54 eV, 1.62 eV and 1.72 eV. The search broke down there, so that is no result. 5 of their bands had their highest images at 7.53 eV, 8.17 eV, 3.55 eV, 8.35 eV and 3.90 eV when given up, which is no result either. Every barrier, place, length and energy here, but the perfect crystal's, comes from structures that the learned potential relaxed and DFT didn't. Fixed settings of the search for hops, unless a run says otherwise: BFGS relaxes the defect's forms to 0.015 eV/Å or for 150 steps, whichever comes first. Each hop is first relaxed halfway along, in up to 5 of the roomiest ways past the atoms in between. Only hops that may bear on a barrier, and a few more, get a band, by one of those ways. Another way gets one only if its middle lies below that band's top, so a lower way can be missed. A band starts with 5 to 9 images between its ends, and has springs of 1 eV/Å² and the improved tangent. FIRE moves it to 0.3 eV/Å or for 25 steps, and then, with its top image climbing and looser limits for the others, to 0.04 eV/Å or for 80 steps. A band that passes a resting place is split there. A top image that hasn't settled is then moved on its own, by BFGS. A hop is given up if its ends relax to other places, if over 0.12 eV/Å is left on its top image, or if an atom jumps over 2.2 Å between images. In a larger cell BFGS relaxes each form and saddle to 0.01 eV/Å or for 110 steps, with a saddle kept from moving along its unstable mode, or along its band if none is found. It counts as lost there if its fastest atom's distance to one of its 4 nearest neighbours changes by over 0.3 Å. Any band still running 120 minutes into the search is stopped, and so is any relaxation at 180 minutes. Fixed settings of the denser bands in PET-OMat: up to 12 hops that still have no saddle, and may decide the easiest path or the barrier that was asked for, get such bands from two starts, and keep the lower. Those have 7 to 35 images between their ends, whatever number the run has set, and springs of 5 eV/Å². FIRE moves them whole for up to 250 steps, and only then do their top images climb, by BFGS. They are given up 220 minutes into the search, and in this potential the search's other two limits on time are 180 minutes longer than usual. Within one search, any second potential only recalculates the energies, with no atom moved, and its figures aren't given here.", "The remaining notes are on the crystal's structure and ground state.", "The magnetic order is undecided, since the lowest states are too close to rank with confidence. The spins lie 10.2 Å or more apart and hardly couple, so they would be paramagnetic at all but the lowest temperatures.", "The ground state's band edges weren't searched for again with spin–orbit coupling, so its gap with that may be too wide."]}, "run_times": {"this_calculation": ["The learned potential PET-OMat, relaxations and nudged elastic bands for an interstitial's hops, then single points of the smaller cell in MACE-MPA-0 (66 atoms, at least 62 paths, minima and saddles relaxed again with 261 atoms): 4.2 h on 16 vCPUs (AMD EPYC)."]}}